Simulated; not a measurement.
{"material": "amorphous SiO₂/largely crystalline HfO₂ with an oxide layer of 75% Ac and 25% Lu", "family": "dipole layers between amorphous silica and largely crystalline hafnia", "design": {"dopant": "Ac", "codopant": "Lu", "share": 25}, "added_cations_1e14_per_cm2": {"Ac": 5.44, "Lu": 1.81}, "method": "Learned potentials made this structure. NEP89 quenched the two films, and PET-MAD relaxed them, and then, with every mass set to 25 u, melted the middle of the stack at 5000 K, held it at 3200 K for 4.5 ps, cooled it to 1400 K in 9 ps and then to 100 K, and relaxed it. r²SCAN at 500 eV (PAW, Γ point, dipole correction) then relaxed it for up to 12 steps, towards 0.12 eV/Å. Atoms tagged 0 stayed where the potentials put them, and those tagged 2 moved as one body. The undoped stacks' and crystalline oxides' values were calculated beforehand in the DFT code, with the same PAW files. A threshold shift is the vacuum step of a blank, which is the same stack with a layer of HfO₂, less this stack's.", "check_against_measurements": "This method missed its check: for six elements, differences between mean shifts were 0.32 V off, where 0.25 was allowed and predicting no change gives 0.44. That supports a large change's direction, and not its size. The other quantities are unchecked. No measured shift was compared for Ac. No measured shift was compared for Lu.", "limits": "There is no silicon channel, gate metal or fixed charge, and the layer was put at the interface by hand. The potentials have no explicit long-range electrostatics. PET-MAD's energies favour large dipoles more than r²SCAN's do, so it probably exaggerates differences between layers. The slab's free faces can set its gap. The melt's height is fixed by an assumed volume for each oxide, which the added thickness mostly repeats.", "note": "This is one small glass. Its step scatters from glass to glass by 0.6 to 1.2 V, depending on the layer, so only the mean of many is a prediction. A state's shares are as the DFT code divides it among the atoms, and another division would give other shares.", "zero_of_the_shifts": "The blank only adds HfO₂ to HfO₂, which should shift nothing, yet its vacuum step lies 0.26 ± 0.05 V from that of the stack with no layer, for an unknown cause. So the zero of these shifts is unsure by about that much, and those from the blank were mostly more negative than the measured ones.", "threshold_shift_of_all_cells_V": {"mean": -0.499, "standard_error": 0.071, "cells": 128, "mean_from_the_stack_with_no_layer": -0.234}, "r2SCAN": {"vacuum_step_hafnia_less_silica_eV": 0.865, "slab_gap_eV": 1.741, "highest_filled_state_shares": {"O": 0.92, "Si": 0.0, "Hf": 0.02, "Ac": 0.03, "Lu": 0.03}, "lowest_empty_state_shares": {"O": 0.57, "Si": 0.42, "Hf": 0.0, "Ac": 0.0, "Lu": 0.0}, "threshold_shift_V": -2.39, "largest_force_left_eV_per_angstrom": 0.082, "dopants": {"Ac": {"effective_coordination_number": 4.96, "oxygen_bond_angstrom": 2.485, "share_of_its_oxygens_on_Si": 0.38, "share_of_its_oxygens_on_Hf": 0.67}, "Lu": {"effective_coordination_number": 4.62, "oxygen_bond_angstrom": 2.161, "share_of_its_oxygens_on_Si": 0.44, "share_of_its_oxygens_on_Hf": 0.33}}, "Si_O_Si_bridges": 41, "oxygens_on_one_Si": 13, "O_O_bonds": 0}, "structure_from_the_learned_potentials": {"cell_angstrom": [10.5, 10.5, 30.0], "elements": "O Si Si O O O Si O O O O Si O Si Si O Si Si O O O Si Si O O O O O O O O O Si O O O Si Si O O O Si O O O O Si O Si O Si O O O O Si O O Si Si O O Si Si O O Si O Si O O O Hf O O Hf O O Hf O O O Hf Hf Hf O O Hf O O Hf O O Hf O O O Hf O O O O O O Hf Hf O O O O O O O O O O O Hf Hf O O O O O O Hf Hf O O Hf O O Hf Hf Hf O O O O Hf O Hf Hf Hf Ac O Lu Ac O O O Ac O Ac O O Ac O O O Ac Lu O O", "tags": "11011110011110101111101110110111100101000000001100000110011111001001000012212211222112212211122211111112211121121222122111212212221122222111122111111111111111111111", "positions_angstrom": [[1.747, 2.582, 9.554], [1.805, 8.234, 9.563], [0.545, 3.571, 8.97], [9.132, 9.1, 12.358], [10.183, 4.216, 10.183], [4.312, 7.034, 12.584], [9.004, 4.816, 13.653], [4.433, 6.752, 5.384], [5.133, 9.379, 5.879], [7.578, 9.776, 10.434], [4.842, 5.442, 9.613], [8.708, 4.898, 10.534], [10.321, 5.861, 13.594], [8.955, 9.348, 7.02], [4.964, 8.323, 13.252], [5.259, 4.156, 5.439], [10.39, 9.548, 11.457], [0.364, 6.813, 14.835], [9.758, 7.273, 15.932], [4.62, 2.129, 9.733], [7.664, 1.097, 16.581], [8.358, 6.497, 8.274], [2.784, 10.047, 11.727], [8.486, 4.915, 12.08], [3.279, 3.689, 11.448], [4.256, 7.725, 7.821], [8.806, 6.379, 9.82], [1.213, 5.73, 15.756], [6.817, 6.023, 8.197], [9.481, 3.322, 13.976], [3.912, 1.287, 21.025], [1.568, 5.364, 18.385], [5.851, 1.474, 8.996], [9.848, 2.943, 7.996], [9.446, 10.3, 8.234], [5.073, 8.236, 14.847], [4.066, 5.213, 5.818], [3.088, 2.458, 10.504], [5.896, 3.523, 7.85], [5.955, 1.586, 5.924], [10.474, 4.151, 5.707], [6.244, 3.152, 6.304], [1.408, 8.662, 8.057], [2.59, 8.597, 5.816], [10.284, 9.016, 6.094], [8.441, 7.936, 7.594], [8.72, 3.626, 18.058], [9.883, 0.388, 10.607], [6.064, 0.06, 6.538], [7.864, 3.404, 6.117], [1.165, 8.214, 6.524], [2.559, 4.74, 5.37], [1.379, 4.453, 7.873], [7.436, 1.462, 9.252], [3.059, 1.107, 11.415], [1.242, 4.994, 6.321], [0.971, 6.608, 6.353], [2.542, 6.748, 9.493], [7.579, 9.704, 12.14], [8.599, 0.238, 9.599], [3.891, 9.631, 12.828], [7.327, 4.194, 9.891], [9.262, 3.897, 6.782], [3.867, 6.323, 8.61], [2.848, 9.233, 10.321], [5.434, 0.229, 8.038], [4.122, 8.143, 6.223], [0.456, 8.342, 10.483], [6.134, 4.733, 8.911], [9.126, 5.378, 7.424], [7.634, 10.082, 6.381], [3.843, 5.244, 7.416], [5.914, 1.918, 17.209], [5.614, 7.722, 22.814], [5.612, 10.445, 22.62], [10.434, 5.898, 17.453], [9.113, 7.721, 22.812], [7.365, 5.235, 24.575], [9.304, 4.247, 20.738], [7.392, 1.101, 21.014], [9.116, 10.444, 22.62], [0.363, 2.794, 24.625], [9.113, 3.942, 24.202], [9.203, 0.486, 20.262], [0.913, 9.312, 18.563], [3.862, 5.236, 24.575], [9.111, 2.47, 22.812], [2.063, 5.512, 20.312], [3.862, 8.044, 24.627], [7.363, 2.794, 24.63], [9.182, 7.794, 20.367], [1.973, 2.17, 18.361], [8.986, 5.118, 18.905], [9.115, 9.191, 24.204], [0.364, 8.043, 24.626], [0.364, 10.486, 24.577], [7.423, 6.851, 20.946], [2.114, 2.185, 20.234], [0.133, 6.325, 20.979], [9.598, 10.462, 15.127], [7.249, 3.646, 17.432], [5.484, 5.409, 19.354], [10.483, 9.255, 20.63], [0.362, 5.236, 24.575], [2.114, 3.941, 24.201], [5.728, 7.277, 19.878], [3.756, 6.79, 21.005], [4.684, 9.087, 20.312], [7.363, 10.484, 24.577], [2.268, 10.345, 19.614], [7.407, 3.888, 21.048], [9.115, 5.195, 22.617], [5.634, 2.35, 19.312], [2.114, 10.444, 22.62], [5.614, 5.196, 22.619], [5.614, 2.47, 22.814], [7.917, 9.292, 19.819], [5.614, 3.942, 24.202], [7.363, 6.606, 23.101], [2.224, 1.374, 14.808], [9.9, 3.93, 16.968], [0.362, 1.358, 21.029], [2.114, 2.47, 22.812], [9.832, 0.034, 18.366], [3.864, 2.794, 24.628], [3.863, 1.355, 23.103], [5.497, 3.906, 20.551], [7.364, 8.043, 24.629], [2.112, 5.195, 22.618], [2.114, 9.191, 24.202], [4.466, 3.291, 16.776], [3.366, 3.926, 20.458], [0.362, 6.606, 23.101], [5.614, 9.192, 24.204], [0.362, 1.355, 23.102], [2.113, 7.722, 22.81], [3.863, 10.485, 24.578], [9.912, 7.68, 18.472], [2.002, 7.767, 19.507], [2.779, 8.912, 20.894], [6.399, 2.798, 14.855], [7.362, 1.356, 23.103], [3.863, 6.606, 23.101], [5.641, 0.479, 20.246], [2.073, 3.287, 16.388], [5.776, 0.086, 18.282], [8.297, 1.667, 14.597], [4.455, 1.862, 13.938], [1.323, 7.919, 14.185], [9.05, 2.596, 19.286], [5.99, 7.769, 18.0], [8.183, 9.385, 17.01], [1.23, 9.998, 12.315], [5.9, 4.998, 15.725], [3.766, 4.291, 14.327], [7.861, 5.416, 14.58], [4.236, 9.2, 16.911], [6.402, 8.671, 12.526], [1.748, 9.366, 16.773], [0.805, 3.84, 20.588], [2.622, 5.535, 12.858], [1.067, 10.067, 14.847], [4.897, 0.641, 15.892], [7.364, 0.604, 12.869]]}, "structure_after_r2SCAN": {"cell_angstrom": [10.5, 10.5, 30.0], "elements": "O Si Si O O O Si O O O O Si O Si Si O Si Si O O O Si Si O O O O O O O O O Si O O O Si Si O O O Si O O O O Si O Si O Si O O O O Si O O Si Si O O Si Si O O Si O Si O O O Hf O O Hf O O Hf O O O Hf Hf Hf O O Hf O O Hf O O Hf O O O Hf O O O O O O Hf Hf O O O O O O O O O O O Hf Hf O O O O O O Hf Hf O O Hf O O Hf Hf Hf O O O O Hf O Hf Hf Hf Ac O Lu Ac O O O Ac O Ac O O Ac O O O Ac Lu O O", "tags": "11011110011110101111101110110111100101000000001100000110011111001001000012212211222112212211122211111112211121121222122111212212221122222111122111111111111111111111", "positions_angstrom": [[1.729, 2.552, 9.51], [1.819, 8.215, 9.553], [0.545, 3.571, 8.97], [9.158, 8.958, 12.294], [10.169, 4.217, 10.159], [4.299, 7.099, 12.075], [9.127, 4.706, 13.582], [4.433, 6.752, 5.384], [5.133, 9.379, 5.879], [7.592, 9.683, 10.385], [4.845, 5.444, 9.59], [8.701, 4.895, 10.537], [10.424, 5.754, 13.428], [8.955, 9.348, 7.02], [4.942, 8.201, 13.021], [5.259, 4.156, 5.439], [10.429, 9.475, 11.464], [0.537, 6.693, 14.629], [10.033, 7.122, 15.813], [4.637, 2.102, 9.737], [8.241, 0.983, 16.525], [8.358, 6.497, 8.274], [2.83, 10.041, 11.659], [8.438, 4.884, 12.072], [3.26, 3.74, 11.335], [4.256, 7.725, 7.821], [8.803, 6.376, 9.815], [1.502, 5.609, 15.459], [6.817, 6.023, 8.197], [9.655, 3.203, 13.721], [4.411, 1.0, 20.826], [2.021, 5.168, 18.132], [5.865, 1.409, 9.057], [9.848, 2.943, 7.996], [9.446, 10.3, 8.234], [4.9, 7.861, 14.586], [4.066, 5.213, 5.818], [3.061, 2.459, 10.487], [5.896, 3.523, 7.85], [5.955, 1.586, 5.924], [10.474, 4.151, 5.707], [6.244, 3.152, 6.304], [1.408, 8.662, 8.057], [2.59, 8.597, 5.816], [10.284, 9.016, 6.094], [8.441, 7.936, 7.594], [9.167, 3.393, 17.871], [9.894, 0.328, 10.631], [6.064, 0.06, 6.538], [7.864, 3.404, 6.117], [1.165, 8.214, 6.524], [2.559, 4.74, 5.37], [1.379, 4.453, 7.873], [7.451, 1.409, 9.28], [3.038, 1.108, 11.364], [1.242, 4.994, 6.321], [0.971, 6.608, 6.353], [2.518, 6.728, 9.435], [7.63, 9.593, 12.096], [8.62, 0.185, 9.625], [3.988, 9.619, 12.697], [7.334, 4.182, 9.866], [9.262, 3.897, 6.782], [3.867, 6.323, 8.61], [2.865, 9.251, 10.236], [5.434, 0.229, 8.038], [4.122, 8.143, 6.223], [0.469, 8.298, 10.45], [6.134, 4.733, 8.911], [9.126, 5.378, 7.424], [7.634, 10.082, 6.381], [3.843, 5.244, 7.416], [6.395, 1.67, 17.006], [6.132, 7.47, 22.604], [6.13, 10.193, 22.411], [10.847, 5.699, 17.243], [9.631, 7.47, 22.603], [7.883, 4.984, 24.365], [9.814, 4.018, 20.525], [7.91, 0.857, 20.812], [9.634, 10.193, 22.411], [0.881, 2.543, 24.415], [9.631, 3.691, 23.992], [9.723, 0.269, 20.046], [1.372, 9.04, 18.384], [4.38, 4.984, 24.366], [9.629, 2.219, 22.603], [2.56, 5.28, 20.075], [4.38, 7.792, 24.418], [7.881, 2.542, 24.421], [9.672, 7.571, 20.204], [2.378, 1.918, 18.206], [9.471, 4.892, 18.715], [9.633, 8.94, 23.994], [0.882, 7.792, 24.417], [0.882, 10.234, 24.368], [7.911, 6.598, 20.737], [2.626, 1.96, 20.05], [0.64, 6.095, 20.777], [9.931, 10.273, 14.879], [7.656, 3.454, 17.377], [5.97, 5.144, 19.106], [10.982, 9.027, 20.443], [0.88, 4.984, 24.366], [2.632, 3.69, 23.992], [6.213, 7.006, 19.664], [4.294, 6.535, 20.792], [5.206, 8.829, 20.064], [7.881, 10.233, 24.368], [2.804, 10.062, 19.352], [7.915, 3.638, 20.855], [9.633, 4.944, 22.408], [6.109, 2.085, 19.144], [2.632, 10.193, 22.411], [6.132, 4.944, 22.41], [6.132, 2.219, 22.605], [8.411, 9.053, 19.621], [6.132, 3.69, 23.992], [7.881, 6.355, 22.892], [2.607, 1.146, 14.69], [10.309, 3.722, 16.748], [0.878, 1.121, 20.829], [2.632, 2.218, 22.603], [10.344, -0.198, 18.179], [4.382, 2.543, 24.418], [4.381, 1.104, 22.894], [6.014, 3.661, 20.336], [7.882, 7.792, 24.42], [2.63, 4.944, 22.409], [2.632, 8.94, 23.993], [4.832, 2.941, 16.682], [3.872, 3.693, 20.242], [0.88, 6.354, 22.891], [6.132, 8.94, 23.994], [0.88, 1.104, 22.893], [2.631, 7.47, 22.601], [4.381, 10.234, 24.369], [10.402, 7.434, 18.324], [2.514, 7.51, 19.339], [3.308, 8.696, 20.677], [6.796, 2.584, 14.924], [7.88, 1.104, 22.894], [4.381, 6.355, 22.892], [6.17, 0.226, 20.035], [2.444, 3.077, 16.243], [6.316, -0.179, 18.083], [8.636, 1.511, 14.48], [4.868, 1.742, 13.878], [1.467, 7.78, 13.912], [9.568, 2.373, 19.089], [6.41, 7.446, 17.754], [8.582, 9.186, 16.873], [1.29, 9.945, 12.261], [6.15, 4.865, 15.898], [4.157, 4.163, 14.327], [8.086, 5.27, 14.636], [4.629, 8.975, 16.793], [6.464, 8.583, 12.518], [2.122, 9.039, 16.571], [1.319, 3.618, 20.393], [2.873, 5.488, 12.986], [1.412, 9.88, 14.718], [5.472, 0.308, 15.67], [7.478, 0.522, 12.786]]}, "run_times": ["melt and quench of 2 cells with the learned potential PET-MAD, 64 runs (164 atoms): 3,224 to 7,169 s each on 4 vCPUs (AMD EPYC, Intel Xeon).", "r²SCAN relaxation, 128 runs (164 atoms): 343 to 2,541 s each on 16 vCPUs (AMD EPYC, Intel Xeon).", "HSE06 single point, 4 runs (164 atoms): 760 to 2,092 s each on 16 vCPUs (AMD EPYC, Intel Xeon)."]}